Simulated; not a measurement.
{"formula": "CaLaRu2Si4", "space_group": "Pm", "property": "plasma frequency and Fermi velocity", "method": {"name": "r²SCAN", "program": "The DFT code and BoltzTraP2 26.3.1", "known_error": "In our tests on 28 metals, its plasma frequencies missed the measured ones by 13% in the median and were mostly too high, most of all in the magnets Fe and FeSn, at 1.7 and 2.6 times the measured."}, "notes": ["BoltzTraP2 interpolated the bands from 1001 irreducible k-points. The sums over the Fermi surface are at 300 K, without spin–orbit coupling. The plasma frequency is Drude's, unscreened. All electrons are taken to have one mean free path λ, which isn't calculated. Correlations that make electrons heavier are left out."], "values": {"plasma_frequency_eV": 3.08, "rms_fermi_velocity_1e5_m_per_s": 4.52, "resistivity_times_mean_free_path_1e-16_ohm_m2": 25.5, "lowest_plasma_frequency_eV": 1.99, "highest_plasma_frequency_eV": 3.66, "resistivity_times_mean_free_path_along_best_axis_1e-16_ohm_m2": 18.1, "resistivity_times_mean_free_path_along_worst_axis_1e-16_ohm_m2": 55.4}, "structure": {"cell": {"a": 4.532, "b": 4.041, "c": 8.321, "beta": 102.53}, "sites": [["Ca", "1a", 0, 0, 0], ["La", "1b", 0.1692, 0.5, 0.3981], ["Ru", "1a", 0.7042, 0, 0.5903], ["Ru", "1b", 0.4647, 0.5, 0.8148], ["Si", "1a", 0.253, 0, 0.6974], ["Si", "1a", 0.6202, 0, 0.2908], ["Si", "1b", 0.5507, 0.5, 0.1084], ["Si", "1b", 0.9153, 0.5, 0.7118]], "relaxed_in": "r²SCAN", "starting_structure": "a calculated one from the Open Quantum Materials Database"}, "ground_state": {"method": "r²SCAN", "program": "dft", "energy_above_hull_meV_per_atom": 4, "magnetic_order": "none"}, "notes_on_the_results": {"notes": ["The plasma frequency is 3.66 eV along b, 3.34 at 2° from the normal to the bc plane and 1.99 at 2° from c, with a root mean square of 3.08. On their own k-mesh, these sums have 0.33 states per eV and atom at the Fermi level.", "The resistivity times λ is 18.1 × 10⁻¹⁶ Ω m² along b, 22.6 at 5° from the normal to the bc plane and 55.4 at 5° from c, with a harmonic mean of 25.5."]}, "run_times": {"this_property": ["r²SCAN single point with band energies, 5 runs (8 atoms, 320 k-points): from 14 s (bands at 148 k-points) to 28 s (bands at 1,001 k-points) on 16 vCPUs (AMD EPYC), summing to 1.7 min.", "BoltzTraP2, band interpolation and Boltzmann transport, 3 runs (8 atoms, 4 bands): from 4 s (148 irreducible k-points) to 8 s (1,001 irreducible k-points) on 4 vCPUs (AMD EPYC), summing to 16 s.", "Together these used 29 vCPU-minutes."]}}